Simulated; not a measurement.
{"formula": "Y3Mg3Pd2Zn", "space_group": "P-62m", "property": "Bader charges", "method": {"name": "r²SCAN, with Bader's analysis of the density", "program": "our DFT code", "known_error": "In our tests on over 100 crystals, our DFT code's and VASP's mean charges of an element differed by 0.01 e in the median, and by about 0.3 e at most, in perchlorates, where our DFT code's match a calculation with all the electrons."}, "notes": ["A Bader charge is not an oxidation state: in a salt it's usually smaller, and in an alloy it also counts how the atoms share the space.", "Our own script averages the atoms' charges, and gives any maximum of the density on a bond between two like atoms of a non-metal or metalloid to those atoms.", "Electrons between the atoms, as in an electride, count as an atom's unless the density has a maximum there."], "structure": {"cell": {"a": 7.502, "c": 4.042}, "sites": [["Y", "3f", 0.4164, 0, 0], ["Mg", "3g", 0.754, 0, 0.5], ["Pd", "2d", "1/3", "2/3", 0.5], ["Zn", "1a", 0, 0, 0]], "relaxed_in": "r²SCAN", "starting_structure": "a calculated one from the Open Quantum Materials Database"}, "values": {"mean_charges_e": {"Y": 1.55, "Mg": 1.27, "Pd": -2.76, "Zn": -2.95}, "mean_basin_volumes_Å3": {"Y": 17.8, "Mg": 8.8, "Pd": 38.4, "Zn": 40.7}}, "ground_state": {"method": "r²SCAN", "program": "our DFT code", "energy_above_hull_meV_per_atom": 15, "magnetic_order": "none"}, "run_times": {"this_property": ["Our DFT code, r²SCAN single point with Bader charges (9 atoms, 637 k-points): 36 s on 4 vCPUs (AMD EPYC)."]}}